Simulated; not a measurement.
{"formula": "LaPd2As2", "space_group": "I4/mmm", "property": "relaxed structure and ground state", "method": {"name": "PBEsol", "program": "dft", "in_general": "The crystal is relaxed with density functional theory in a plane-wave PAW code, using PBEsol, a GGA functional, with spin. DFT starts from a learned potential's guess (PET-MAD or PET-OMat) where that lies near the starting structure, and from the starting structure too where the guess goes far. A few collinear magnetic orders are tried wherever a moment survives, and the relaxation keeps the starting symmetry unless such an order lowers it. All this is at 0 K, for perfectly ordered crystals, without zero-point energy, spin–orbit coupling, a Hubbard U or long-range dispersion forces."}, "structure": {"cell": {"a": 4.284, "c": 10.355}, "sites": [["La", "2a", 0, 0, 0], ["Pd", "4d", 0, 0.5, 0.25], ["As", "4e", 0, 0, 0.3789]], "relaxed_in": "PBEsol", "starting_structure": "a calculated one from the Materials Project", "before_relaxation": {"space_group": "I4/mmm", "cell": {"a": 4.33, "c": 10.443}, "sites": [["La", "2a", 0, 0, 0], ["Pd", "4d", 0, 0.5, 0.25], ["As", "4e", 0, 0, 0.3796]]}}, "values": {"volume_Å3_per_atom": 19.01, "density_g_per_cm3": 8.76, "formation_energy_eV_per_atom": -0.944, "band_gap_eV": 0.0, "magnetic_order": "none"}, "notes_on_the_results": {"notes": ["Relaxed LaPd₂As₂: space group I4/mmm, 5 atoms in the primitive cell, 19.01 Å³ per atom, 8.76 g/cm³", "Neighbours: La has 8 As at 3.28 Å and 8 Pd at 3.36 Å [2 more As at 3.92 Å]. Pd has 4 As at 2.52 Å, 4 Pd at 3.03 Å and 4 La at 3.36 Å [PdAs₄ tetrahedron, angles 106 to 116°]. As has 1 As at 2.51 Å, 4 Pd at 2.52 Å and 4 La at 3.28 Å.", "Formation energy: −0.944 eV per atom, from double hcp La (space group P6_3/mmc), fcc Pd (space group Fm-3m) and grey As (space group R-3m).", "Magnetism: no moments. No lower state came from starting with parallel spins.", "Band gap (PBEsol): none, so it is a metal. The density of states at the Fermi level, averaged over about 0.1 eV, is 0.31 per eV per atom."]}, "run_times": {"this_calculation": ["PBEsol single point, 5 runs (5 atoms): from 7 s (400 k-points, spin-polarised, light settings) to 21 s (128 k-points, spin-polarised) on 4 vCPUs (Intel Xeon), summing to 58 s.", "PBEsol relaxation (5 atoms, 400 k-points, 5 steps): 14 s on 4 vCPUs (Intel Xeon).", "PBEsol single point with band energies (5 atoms, 512 k-points, bands at 199 k-points): 13 s on 4 vCPUs (Intel Xeon).", "Together these used 5.7 vCPU-minutes."]}}